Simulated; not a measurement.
{"formula": "Sc4Pd5Zn", "space_group": "P4/mmm", "property": "plasma frequency and Fermi velocity", "method": {"name": "r²SCAN", "program": "The DFT code and BoltzTraP2 26.3.1", "known_error": "In our tests on 28 metals, its plasma frequencies missed the measured ones by 13% in the median and were mostly too high, most of all in the magnets Fe and FeSn, at 1.7 and 2.6 times the measured."}, "notes": ["BoltzTraP2 interpolated the bands from 1890 irreducible k-points. The sums over the Fermi surface are at 300 K, without spin–orbit coupling. The plasma frequency is Drude's, unscreened. All electrons are taken to have one mean free path λ, which isn't calculated. Correlations that make electrons heavier are left out."], "values": {"plasma_frequency_eV": 5.22, "rms_fermi_velocity_1e5_m_per_s": 5.92, "resistivity_times_mean_free_path_1e-16_ohm_m2": 11.2, "lowest_plasma_frequency_eV": 4.27, "highest_plasma_frequency_eV": 5.64, "resistivity_times_mean_free_path_along_best_axis_1e-16_ohm_m2": 10.1, "resistivity_times_mean_free_path_along_worst_axis_1e-16_ohm_m2": 14.0}, "structure": {"cell": {"a": 3.27, "c": 15.972}, "sites": [["Sc", "2g", 0, 0, 0.1046], ["Sc", "2g", 0, 0, 0.3135], ["Pd", "1c", 0.5, 0.5, 0], ["Pd", "2h", 0.5, 0.5, 0.2107], ["Pd", "2h", 0.5, 0.5, 0.4123], ["Zn", "1b", 0, 0, 0.5]], "relaxed_in": "r²SCAN", "starting_structure": "a calculated one from the Alexandria database"}, "ground_state": {"method": "r²SCAN", "program": "dft", "energy_above_hull_meV_per_atom": 15, "magnetic_order": "none"}, "notes_on_the_results": {"notes": ["The plasma frequency is 5.64 eV in the ab plane and 4.27 along c, with a root mean square of 5.22. On their own k-mesh, these sums have 0.51 states per eV and atom at the Fermi level.", "The resistivity times λ is 10.1 × 10⁻¹⁶ Ω m² in the ab plane and 14.0 along c, with a harmonic mean of 11.2."]}, "run_times": {"this_property": ["r²SCAN single point with band energies (10 atoms, 288 k-points, bands at 56 k-points): 17 s on 4 vCPUs (AMD EPYC).", "r²SCAN single point with band energies, 9 runs (10 atoms, 288 k-points): from 9 s (bands at 128 k-points) to 26 s (bands at 945 k-points) on 16 vCPUs (AMD EPYC), summing to 2.7 min.", "BoltzTraP2, band interpolation and Boltzmann transport, 5 runs (10 atoms, 7 bands): from 8 s (56 irreducible k-points) to 31 s (1,890 irreducible k-points) on 4 vCPUs (AMD EPYC), summing to 67 s.", "Together these used 49 vCPU-minutes."]}}